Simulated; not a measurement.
{"formula": "TiFe2", "space_group": "P6_3/mmc", "property": "surface energy and work function", "of": {"face": "(0 0 0 1)", "terminations": ["3 Fe, with Ti at 1.49 Å beneath it as cut", "Ti, with Fe at 0.47 Å beneath it as cut"]}, "method": {"name": "r²SCAN on a slab", "program": "dft", "known_error": "In our r²SCAN tests on four faces of Fe and Ni, work functions were 0.25 to 1.0 eV too low, and Fe's mean surface energy matched measurement; other magnets' are untested."}, "notes": ["The slab was started in the crystal's magnetic order, and no other was tried at the face.", "The surface stress is rough: in our test on one face of a metal, it went from 0.8 to 1.9 N/m with the mesh and the thickness.", "The moments are sizes, for each element's outermost atoms, however deep those lie. Each is within a sphere whose radius is about 0.4 of its atom's shortest bond, so a change in that bond at the face changes the value by that alone.", "The cut breaks 44.3 Ti–Fe (2.80 to 2.84 Å), 14.8 Fe–Fe (2.42 Å) and 4.9 Ti–Ti (2.98 Å) bonds per nm², for the two new faces together.", "The slab's two sides differ, so its energy and stress are their means, and any pair of numbers is in the order of the terminations.", "The slab is bare and stoichiometric. A learned potential (PET-OMat) chose its cut and starting positions, from which r²SCAN relaxed it, with its middle held. A reconstruction may have been missed, and no other thickness was tried.", "The remaining notes are on the crystal's structure and ground state.", "A real form can lie above another if it is made at high pressure or temperature. DFT can also misrank two forms, as r²SCAN puts rutile above anatase, and hcp Co above bcc.", "r²SCAN puts the magnetic metals Cr, Fe and Co too low in energy beside many of their compounds, so one that has been made can seem unstable, most of all where that element is among its competing phases.", "r²SCAN can give a metal moments that are too large, or that the real one lacks, and can choose the wrong order."], "structure": {"cell": {"a": 4.844, "c": 7.852}, "sites": [["Ti", "4f", "1/3", "2/3", 0.0604], ["Fe", "2a", 0, 0, 0], ["Fe", "6h", 0.8311, 0.6622, 0.25]], "relaxed_in": "r²SCAN", "starting_structure": "a measured one from the Crystallography Open Database", "slab": {"atoms": 24, "thickness_A": 15.7, "surface_cell": {"a": 4.84, "b": 4.84, "gamma": 120.0}}}, "values": {"mean_surface_energy_J_per_m2": 2.61, "work_function_eV": [4.57, 4.09], "mean_tensile_surface_stress_averaged_over_directions_N_per_m": 1.0, "outer_atoms_move_out_from_slab_middle_A": [{"Fe": -0.05}, {"Ti": -0.17}], "moment_within_spheres_of_topmost_atoms_μB": [{"Fe": 2.77, "Ti": 1.16}, {"Fe": 2.96, "Ti": 1.34}], "their_moment_within_spheres_in_the_crystal_μB": [{"Fe": 2.5, "Ti": 1.03}, {"Fe": 2.56, "Ti": 1.03}]}, "ground_state": {"method": "r²SCAN", "program": "dft", "energy_above_hull_meV_per_atom": 7, "magnetic_order": "ferrimagnetic"}, "notes_on_the_results": {"notes": ["Another cut of this face gives 2.8 J/m², as the mean of its two sides.", "Another cut of this face gives 2.8 J/m².", "The remaining notes are on the crystal's structure and ground state.", "The crystal lies 7 meV per atom above another structure of this formula, one built by analogy in space group Fd-3m."]}, "run_times": {"this_property": ["The learned potential PET-OMat, first guess at the structure, which DFT may not use (12 atoms): 11 s on 4 vCPUs (Intel Xeon).", "The learned potential PET-OMat, screening and relaxations of candidate slabs, 3 runs (at most 96 atoms): from 52 s (1 face) to 2.0 min (12 faces) on 16 vCPUs (Intel Xeon), summing to 4.0 min.", "r²SCAN relaxation in a fixed cell (36 atoms, 40 k-points, spin-polarised, cell with vacuum, 5 steps): 5 s on one H100 GPU.", "r²SCAN relaxation in a fixed cell, 5 runs (spin-polarised, cell with vacuum): from 43 s (24 atoms, 64 k-points, 4 steps) to 10 min (72 atoms, 24 k-points, 7 steps) on 16 vCPUs, summing to 18 min.", "r²SCAN single point, 11 runs (spin-polarised): from 9 s (12 atoms, 1,296 k-points) to 6.8 min (72 atoms, 48 k-points, cell with vacuum) on 16 vCPUs, summing to 26 min.", "Together these used 13 vCPU-hours and 5 s of an H100.", "These runs were for 6 cuts of its faces together."]}}